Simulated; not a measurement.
{"formula": "LaPt", "space_group": "Cmcm", "property": "electron–phonon coupling and superconductivity", "method": {"name": "Harmonic phonons and their coupling to the electrons by linear response in PBEsol, with spin–orbit coupling, and then the isotropic Eliashberg equations, with an assumed μ* of 0.13, the conventional value (arXiv:cond-mat/9604124), which we take at the phonons' root mean square energy", "program": "dft", "known_error": "In our tests on 11 heavy superconductors it gave 0.4 to 3.4 times the measured transition temperatures, and typically 0.8 times."}, "notes": ["The mesh of phonons stands for a supercell 12 Å wide. The electrons' smearing of 0.4 eV, with which the phonons were calculated, can hide a weak charge-density wave. For the sums over the Fermi surface, the phonons and their coupling were interpolated onto a much denser mesh.", "A transition temperature of zero means that none was found down to 0.1 K.", "Our own script gets the gap at 0 K, which is Δ and not 2Δ, from the isotropic transition by Mitrović's fit, the coherence length from that gap, and the penetration depth from λ and the plasma energy, as means over directions for a crystal without defects.", "It's in PBEsol since we don't run r²SCAN's linear response with spin–orbit coupling."], "caution": "Some of these results are doubtful; see the notes after them.", "structure": {"cell": {"a": 3.987, "b": 11.176, "c": 4.541}, "sites": [["La", "4c", 0, 0.1352, 0.25], ["Pt", "4c", 0, 0.4081, 0.25]], "relaxed_in": "r²SCAN", "starting_structure": "a calculated one from the Materials Project"}, "values": {"electron_phonon_coupling_lambda": 0.41, "lambda_by_the_element_that_moves": {"La": 0.19, "Pt": 0.22}, "three_lowest_branches_share_of_lambda_percent": 41, "most_strongly_coupled_share_of_the_zone_that_gives_half_of_lambda_percent": 44, "superconducting_temperature_K": 0.18, "superconducting_temperature_at_other_mu_star_K": {"0.10": 0.41, "0.16": 0}, "superconducting_temperature_anisotropic_K": 0.19, "superconducting_temperature_by_mcmillans_formula_K": 0.21, "superconducting_temperature_by_allen_and_dynes_formula_K": 0.21, "superconducting_gap_meV": 0.027, "london_penetration_depth_nm": 47, "coherence_length_nm": 3200, "sommerfeld_coefficient_with_phonon_enhancement_mJ_per_K2_per_mol_of_formula_units": 4.5, "states_of_both_spins_at_fermi_level_per_eV_per_atom": 0.68, "plasma_energy_eV": 5.0, "root_mean_square_fermi_speed_1e6_m_per_s": 0.58, "coupling_weighted_logarithmic_mean_phonon_energy_meV": 8.6, "coupling_weighted_root_mean_square_phonon_energy_meV": 10, "lambda_times_mean_square_phonon_energy_meV2": 43, "phonon_energy_below_which_half_of_lambda_lies_meV": 9.1, "highest_phonon_energy_meV": 19}, "measured": ["Measured: Sommerfeld coefficient 3 mJ/(K²·mol of atoms)."], "ground_state": {"method": "r²SCAN", "program": "dft", "energy_above_hull_meV_per_atom": 0, "magnetic_order": "none"}, "notes_on_the_results": {"notes": ["The values aren't for the structure given, but for the one to which it relaxes again in PBEsol without spin–orbit coupling, where its volume is 3.8% smaller.", "The anisotropic transition temperature is from equations that let the gap vary over the Fermi surface, and follow the density of states away from the Fermi level. At a quarter of that temperature, the middle 90% of the states at the Fermi level have gaps of 0.023 to 0.032 meV, a spread of 30% of their mean. With a transition under 1 K, that spread is unsure, and isn't among the values.", "With an eighth of the points on the mesh for the Fermi surface, λ comes out within 1%, and the transition within 0.1 K. The full mesh's density of states is within 3% of the converged one. The phonons' own mesh wasn't refined. The phonons were calculated directly at none of the wavevectors that would double the primitive cell, so an instability there could be missed."]}, "run_times": {"this_property": ["PBEsol single point (4 atoms, 100 k-points): 4 s on 4 vCPUs (Intel Xeon).", "PBEsol relaxation (4 atoms, 420 k-points, 6 steps): 11 s on 4 vCPUs (Intel Xeon).", "PBEsol relaxation (4 atoms, 2,160 k-points, 5 steps): 15 s on 16 vCPUs (Intel Xeon).", "PBEsol+SOC DFPT electron–phonon coupling with its ground state, Boltzmann resistivity and Eliashberg equations (4 atoms, 9×9×9 k-mesh, 3×3×3 q-mesh, 22×22×22 fine k- and q-mesh): 74 min on 60 vCPUs (Intel Xeon).", "Together these used 74 vCPU-hours."]}}